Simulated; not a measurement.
{"formula": "La4IrS3", "space_group": "Cmmm", "property": "Mössbauer parameters", "of": {"nucleus": "193Ir"}, "method": {"name": "r²SCAN+rVV10", "program": "dft", "known_error": "These runs use's own PAW data, which differ from the ground state's."}, "notes": ["Spin–orbit coupling is left out, which can move the gradients at and beside Ir. In our tests it moved some heavy elements' by next to nothing, and Bi's in Bi₂Se₃ by over half."], "values": {"sites": {"Ir": {"isomer_shift_mm_per_s": 3.79, "quadrupole_splitting_mm_per_s": -5.33, "Vzz_1e21_V_per_m2": -34.5, "asymmetry": 0.12, "Vzz_axis": "along b (towards a neighbouring La)"}}}, "structure": {"cell": {"a": 8.397, "b": 12.011, "c": 4.12}, "sites": [["La", "4g", 0.2664, 0, 0], ["La", "4j", 0, 0.2485, 0.5], ["Ir", "2c", 0.5, 0, 0.5], ["S", "2d", 0, 0, 0.5], ["S", "4e", 0.25, 0.25, 0]], "relaxed_in": "r²SCAN+rVV10", "starting_structure": "a calculated one from the Alexandria database"}, "ground_state": {"method": "r²SCAN+rVV10", "program": "dft", "energy_above_hull_meV_per_atom": 32, "magnetic_order": "none"}, "notes_on_the_results": {"notes": ["The parameters are for atoms at rest. Velocities are for the γ ray of 73 keV. The splitting has the sign of eQVzz, for the ground level's tabulated quadrupole moment Q of +751 mb (Stone, IAEA, INDC(NDS)-0833, 2021).", "By Löwdin's projections in the DFT code, Ir's d orbitals hold 8.13 electrons, and dxy + dx²−y² − (dxz + dyz)/2 − dz² is +0.02, with z along the axis of Vzz. These counts move charge from anions to cations, so they compare only between sites with like neighbours, and to about 0.03 electron. A positive imbalance makes Vzz more positive, but uneven p orbitals, which aren't counted, often outweigh it.", "The isomer shift is against Ir metal, from the density at the nucleus by a straight line that is fitted to the measured shifts of 7 sites. So few sites make the known error itself unsure, and five of them are complex ions, which we calculated in salts of our own choice."]}, "run_times": {"this_property": ["r²SCAN+rVV10 single point with electric field gradients (8 atoms, 1,920 k-points): 3.5 min on 4 vCPUs (Intel Xeon).", "r²SCAN+rVV10 single point with electric field gradients on a coarser k-mesh as a check (8 atoms, 960 k-points): 38 s on 4 vCPUs (Intel Xeon).", "r²SCAN+rVV10 single point (8 atoms, 432 k-points): 12 s on 16 vCPUs (Intel Xeon).", "Together these used 20 vCPU-minutes."]}}